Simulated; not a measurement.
{"formula": "ZrRuRhAl", "space_group": "F-43m", "property": "surface energy and work function", "of": {"face": "(1 1 1)", "terminations": ["Rh, with Al at 0.90 Å beneath it as cut", "Zr, with Ru at 0.90 Å beneath it as cut"]}, "method": {"name": "r²SCAN on a slab", "program": "dft", "known_error": "In our r²SCAN tests, work functions were 0.2 eV too low on average and up to 0.7 (37 faces of 16 crystals), and five elements' mean surface energies within 21% of measurement; compounds' are untested."}, "notes": ["The surface stress is rough: in our test on one face of a metal, it went from 0.8 to 1.9 N/m with the mesh and the thickness.", "The cut breaks 17.6 Ru–Rh (3.13 Å), 17.6 Zr–Al (3.13 Å), 17.6 Zr–Rh (2.71 Å), 5.9 Rh–Al (2.71 Å), 5.9 Ru–Al (2.71 Å) and 5.9 Zr–Ru (2.71 Å) bonds per nm², for the two new faces together.", "The slab's two sides differ, so its energy and stress are their means, and any pair of numbers is in the order of the terminations.", "The slab is bare and stoichiometric. A learned potential (PET-OMat) chose its cut and starting positions, from which r²SCAN relaxed it, with its middle held. A reconstruction may have been missed, and no other thickness was tried."], "caution": "The crystal's structure or ground state is in some doubt; see the notes after the results.", "values": {"mean_surface_energy_J_per_m2": 2.71, "work_function_eV": [4.58, 2.78], "mean_tensile_surface_stress_averaged_over_directions_N_per_m": 3.4, "outer_atoms_move_out_from_slab_middle_A": [{"Rh": -0.25}, {"Zr": -0.07}]}, "structure": {"cell": {"a": 6.267}, "sites": [["Zr", "4a", 0, 0, 0], ["Ru", "4c", 0.25, 0.25, 0.25], ["Rh", "4d", 0.75, 0.75, 0.75], ["Al", "4b", 0.5, 0.5, 0.5]], "relaxed_in": "r²SCAN", "starting_structure": "a calculated one from the Alexandria database", "slab": {"atoms": 16, "thickness_A": 14.5, "surface_cell": {"a": 4.43, "b": 4.43, "gamma": 120.0}}}, "ground_state": {"method": "r²SCAN", "program": "dft", "energy_above_hull_meV_per_atom": 0, "magnetic_order": "none"}, "notes_on_the_results": {"notes": ["Another cut of this face gives 2.74 J/m², as the mean of its two sides.", "The remaining notes are on the crystal's structure and ground state.", "The ground state's bands, in r²SCAN, touch or overlap only slightly, and that functional can close a real gap."]}, "run_times": {"this_property": ["The learned potential PET-OMat, first guess at the structure, which DFT may not use (4 atoms): 12 s on 4 vCPUs (Intel Xeon).", "The learned potential PET-OMat, screening and relaxations of candidate slabs, 3 runs (at most 112 atoms): from 34 s (1 face) to 74 s (8 faces) on 16 vCPUs (AMD EPYC), summing to 2.4 min.", "r²SCAN relaxation in a fixed cell, 5 runs (cell with vacuum): from 23 s (16 atoms, 81 k-points, 5 steps) to 98 s (32 atoms, 45 k-points, 5 steps) on 16 vCPUs (Intel Xeon), summing to 5.3 min.", "r²SCAN single point, 6 runs: from 7 s (16 atoms, 169 k-points, cell with vacuum) to 67 s (8 atoms, 1,872 k-points) on 16 vCPUs, summing to 3.6 min.", "r²SCAN single point, 4 runs: from 50 s (4 atoms, 3,042 k-points) to 1.7 min (4 atoms, 3,510 k-points) on 4 vCPUs (Intel Xeon), summing to 4.8 min.", "Together these used 3.4 vCPU-hours.", "These runs were for 5 cuts of its faces together."]}}